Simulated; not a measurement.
{"material": "amorphous Zr₆₁Hf₃₉ oxide", "nominal_atomic_percent": {"Hf": 13.0, "O": 66.67, "Zr": 20.33}, "how_its_cells_were_made": "The learned potential PET-MAD-S 1.6 cooled 6 melts of about 100 atoms (starting temperature 4300 to 4400 K) at 94 to 96 K/ps, with its pressure corrected to DFT's, to 45% of their starting temperature, and then to 300 K in a few ps. VASP, in r²SCAN+rVV10 without spin, then relaxed each glass's atoms and volume at 0 K. Springs kept the hot anions from pairing. So fast a quench leaves more disorder than a real glass has, and the composition may really crystallise or unmix.", "cell": "Number 4 of 6. One cell's values scatter about the glass's.", "atoms_in_the_cell": {"Hf": 13, "O": 66, "Zr": 20}, "structure": {"method": "A learned potential's quench, last relaxed in r²SCAN+rVV10 by our DFT code.", "cubic_cell_side_angstrom": 10.785, "positions_angstrom": {"Hf": [[4.29, 8.78, 0.25], [7.73, 0.1, 4.45], [2.07, 5.54, 10.53], [6.12, 0.69, 0.98], [7.16, 1.81, 7.24], [0.8, 7.45, 5.21], [3.73, 2.78, 0.34], [1.48, 8.09, 2.06], [8.1, 5.14, 6.19], [4.74, 8.74, 3.52], [6.16, 5.02, 2.87], [4.8, 4.17, 7.82], [4.95, 1.7, 3.96]], "O": [[5.12, 2.25, 7.64], [4.69, 4.52, 1.37], [6.7, 0.86, 2.92], [0.13, 9.52, 1.22], [3.01, 0.03, 7.11], [7.13, 5.27, 0.94], [6.27, 5.11, 9.0], [5.01, 3.8, 4.03], [9.8, 4.18, 5.53], [3.95, 10.62, 3.9], [4.57, 5.41, 6.26], [1.4, 9.02, 3.91], [6.46, 9.21, 4.66], [6.27, 0.02, 7.73], [0.49, 0.45, 8.76], [3.28, 9.87, 9.51], [0.84, 6.8, 0.59], [8.83, 1.27, 5.95], [0.58, 0.83, 6.11], [3.86, 4.44, 9.69], [3.48, 7.66, 2.4], [2.32, 3.67, 3.22], [9.65, 3.68, 10.64], [3.6, 7.46, 7.94], [0.14, 2.95, 8.16], [5.31, 1.84, 10.24], [1.17, 1.19, 3.67], [2.75, 3.85, 7.35], [1.04, 9.25, 6.33], [9.35, 0.81, 3.4], [6.3, 8.12, 8.07], [8.99, 9.42, 5.4], [8.31, 9.27, 0.06], [1.72, 5.65, 5.49], [0.87, 5.47, 9.04], [3.37, 1.97, 5.25], [8.04, 1.06, 0.43], [10.67, 1.21, 0.57], [6.37, 1.33, 5.35], [8.85, 6.73, 2.62], [0.54, 6.99, 7.21], [7.02, 6.77, 5.82], [3.86, 8.3, 5.34], [2.58, 9.47, 1.02], [2.43, 1.3, 0.99], [8.02, 2.88, 8.81], [3.59, 6.91, 10.58], [4.76, 1.94, 1.91], [6.15, 7.01, 3.13], [9.19, 5.41, 7.94], [5.31, 9.7, 1.77], [9.25, 8.71, 8.15], [1.89, 3.8, 0.62], [10.31, 3.37, 3.02], [8.88, 6.69, 10.31], [8.64, 0.45, 8.36], [2.89, 1.8, 9.28], [6.03, 7.59, 0.21], [0.99, 8.7, 9.4], [9.63, 6.72, 5.14], [1.17, 3.16, 5.74], [0.68, 6.58, 3.3], [5.7, 10.13, 10.13], [8.21, 9.2, 2.68], [7.81, 4.8, 4.01], [6.81, 3.8, 6.69]], "Zr": [[0.59, 4.78, 7.09], [2.19, 10.69, 4.94], [9.96, 10.33, 7.02], [9.26, 10.64, 1.56], [1.16, 2.52, 2.08], [9.71, 1.95, 9.59], [10.38, 2.16, 4.81], [10.42, 7.26, 9.08], [5.28, 5.71, 10.65], [2.33, 8.9, 7.91], [7.85, 7.59, 1.09], [7.39, 9.47, 8.92], [8.0, 7.83, 4.33], [5.1, 7.37, 6.6], [1.82, 1.92, 7.51], [1.4, 10.65, 10.66], [3.02, 4.04, 5.02], [4.56, 0.57, 8.73], [8.28, 4.74, 9.79], [9.9, 5.28, 3.55]]}}, "density": {"method": "The volume that VASP's r²SCAN+rVV10 gave after the learned potential's quench.", "known_error": "It was 4% from the measured density (root mean square) in 45 oxide glasses and dense films.", "g_per_cm3": 6.88}, "thermal_conductivity": {"method": "Calculated by the harmonic theory of Allen and Feldman, in r²SCAN+rVV10 without spin, by our plane-wave PAW DFT code. That relaxed the cell's atoms again at its volume, to 0.003 eV/Å, and found its force constants by perturbation theory, at 500 eV and Γ. They were interpolated to 4×4×4 wavevectors, with the long-ranged forces of the Born charges. A mode's diffusivity sums its couplings to the others by the heat flux, and we gave that sum's delta function a Gaussian's standard deviation of 1.2 meV, which is four spacings of the lower half of the modes. The modes have Bose–Einstein statistics, and the structure is frozen at every temperature. Anharmonicity, the long free paths of sound waves, any electrons' heat and a film's interfaces are left out.", "known_error": "It usually reads low, and it failed its check on films. For about 55 bulk oxide glasses at room temperature, it gave a median 0.8 of the measured value, and 0.65 to 1.1 for eight in ten. About a quarter of those were measured as diffusivities, which we multiplied by our own heat capacities. For 19 oxide and nitride films the median was 0.8 too, but that range was 0.5 to 1.6, and it predicted the changes between one laboratory's films no better than assuming none. In–Zn and In–Ga–Zn oxides read 0.45 to 0.75, and no oxide of Hf or Zr could be checked. Other temperatures are nearly unchecked, and the cold values can be much lower still, as Si₃N₄'s was at 100 K.", "at_300_k_w_per_m_k": 0.898, "along_x_y_and_z_at_300_k_w_per_m_k": [0.861, 0.912, 0.92], "by_temperature_w_per_m_k": {"100 K": 0.441, "150 K": 0.618, "200 K": 0.745, "250 K": 0.835, "300 K": 0.898, "400 K": 0.976, "500 K": 1.02, "600 K": 1.04}}, "dielectric_response": {"method": "Perturbation theory in r²SCAN+rVV10 by our DFT code, on a shifted 2×2×2 mesh, with the ions' part from the harmonic modes at Γ. One soft mode can dominate that part in a cell.", "known_error": "These weren't themselves checked against measurements. In 356 oxide cells both constants were a median 2% above those of a method in VASP, whose static constant erred by about 25% against measured oxides. That one was 1.6 to 1.8 times too high for five of nine films with much La or Zr, and only 0.4 to 0.6 of the four highest measured constants, those of Nb₂O₅, SrTa₂O₆, LaLuO₃ and a bismuth borate.", "electronic_dielectric_constant": 4.5, "static_dielectric_constant": 21.4, "mean_born_charges_e": {"Hf": 4.97, "O": -2.53, "Zr": 5.12}}, "run_times": ["r²SCAN+rVV10 relaxation, perturbation theory with a field and Allen–Feldman sums in our DFT code (99 atoms): 788 s on 16 vCPUs (AMD EPYC)."]}